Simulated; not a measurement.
{"formula": "Ta2O5", "space_group": "C2/c", "property": "point defect", "of": {"defect": "F on O's site", "site": ["O", "8f", 0.1103, 0.4452, 0.975]}, "method": {"name": "r²SCAN supercell at one k-point, searched from several starting structures in PBEsol, corrected for its size, and set against HSE06's band edges, with the energies of the states that are stable or nearly so from a larger supercell of 168 atoms", "program": "VASP 6.6.1, with our DFT code for the band edges and the permittivity, and pydefect 0.10.1 for the correction", "known_error": "Twenty donors' levels were 0.15 eV from measured ones on average, but the seven deeper than 0.1 eV were 0.4 off and the worst 1.4; formation energies were 0.5 eV off for Schottky and Frenkel pairs, nearly all in halides, and a like calculation of neutral oxygen vacancies was 0.8 eV off; those tests had no larger supercell."}, "notes": ["Only the nearest neighbours are listed, so longer bonds may be left out. An element's sites are numbered in the order in which the structure lists them. In such a compound of Ta, HSE06's gap may be too wide as well as too narrow, and the levels' depths err with it. The edges' error also passes into the formation energies of charged states, and of those with a shallow or localised carrier.", "The remaining notes are on the crystal's structure and ground state.", "In a wide-gap oxide of Ti, V, Nb, Ta, Mo or W, the gap in r²SCAN is typically 0 to 15% below the measured edge of absorption, by our tests."], "structure": {"cell": {"a": 12.82, "b": 4.867, "c": 5.534, "beta": 103.83}, "sites": [["Ta", "8f", 0.1403, 0.2463, 0.2653], ["O", "4e", 0, 0.1032, 0.25], ["O", "8f", 0.1103, 0.4452, 0.975], ["O", "8f", 0.2049, 0.0707, 0.6276]], "relaxed_in": "r²SCAN", "starting_structure": "a calculated one from the Open Quantum Materials Database"}, "values": {"host_band_gap_eV": 4.69, "stable_charges": [1, 0], "further_charges_may_be_stable": true, "transition_levels": [{"charges": "+1/0", "above_valence_band_eV": 4.21, "below_conduction_band_eV": 0.48, "kind": "electron localised at the defect"}], "formation_energy_with_fermi_level_at_valence_band_top_eV": {"+1": -3.67, "0": 0.54}, "formation_energy_with_fermi_level_in_mid_gap_eV": -1.33, "growth_for_these_energies": {"favours_the_defect": "most", "chemical_potentials_from_elements_at_0_K_eV": {"F": -4.47, "O": -4.28}, "in_equilibrium_with": ["solid Ta₄O₅ (structure by analogy)", "solid Ta₃O₇F from the Materials Project"]}, "unpaired_electrons": {"+1": 0, "0": 1}, "capture_of_a_carrier": {"charge_before": 0, "captures": "hole", "zero_phonon_line_eV": 4.21, "relaxation_energy_eV": 0.61, "mean_phonon_energy_meV": 85, "huang_rhys_factor": 7.2, "classical_barrier_to_nonradiative_capture_eV": 5.31, "emission_peak_if_radiative_eV": 3.6, "emission_width_at_300_K_eV": 0.56}}, "ground_state": {"method": "r²SCAN", "program": "our DFT code", "energy_above_hull_meV_per_atom": 0, "magnetic_order": "none"}, "notes_on_the_results": {"notes": ["Charges from +1 to −1 were calculated, in a supercell of 70 atoms whose images lie 9.7 Å apart. There, at one mean-value k-point, away from Γ, VASP relaxed 24 defect structures with PBEsol, and then, with r²SCAN, the best at each charge that the defect held. A relaxation stops, often at its first step in the second functional, once it is predicted to gain under 4 meV more in the first or 8 meV in the second, and that gain is counted. One that runs out of steps may have up to 50 meV left. The size correction (after Kumagai and Oba) uses a static permittivity of 20 to 47 by axis. Each of three sites of O had its own search through the charges. The numbers here are for the site O2, on which the defect costs least in r²SCAN, to within 0.05 eV, at a charge of 0.", "Aligned by the mean electrostatic potential, HSE06's valence-band top lies 0.72 eV below r²SCAN's, and its conduction-band bottom 0.33 eV above r²SCAN's, whose gap is 3.64 eV with the supercell's settings. These values leave out spin–orbit coupling, which narrows the ground state's gap by 0.04 eV. Unless it is said below, a deep level stays put while those edges move, so its depth changes by that edge's shift.", "With r²SCAN, VASP also relaxed the states that are stable or nearly so in a larger supercell, of 168 atoms whose images lie 12.8 Å apart, and corrected them likewise. That changed their energies by +0.01 eV at +1 and −0.01 eV at 0 with the electron trapped. The results include those changes, while the structures, the relaxation that follows a capture and any other state's energy are the first cell's. Counting from the valence-band top, the first cell alone gave (+1/0) at 4.23 eV.", "At the level (+1/0) the electron is localised on a single Ta (one with 1 F and 5 O neighbours). Its energy is taken from the orbital that it fills, in the distorted cell with that orbital empty, since r²SCAN would spread it out, and moves with the conduction-band bottom from r²SCAN to HSE06. It isn't known whether the defect can turn negative, since no starting structure put a second electron into the first one's distortion.", "At a charge of +1, it has 2 Ta at 2.01 to 2.14 Å, where O had 2 Ta at 1.84 to 1.99 Å. At a charge of 0 the defect has the localised electron. 52% of its orbital is on one Ta, with 18% in all on two more Ta nearby. The first Ta's 5 bonds to O, of 1.88 to 2.11 Å, lengthen by between 0.00 and 0.07 Å, and its bond to F, of 2.01 Å, lengthens by 0.04 Å.", "At a charge of 0 the defect can capture a hole from the valence-band top, which frees 4.21 eV. The atoms then move, by 1.4 amu^½ Å in mass-weighted distance, and give 0.61 eV to phonons, so the emission peaks at 3.60 eV. Of that relaxation, 0.30 eV is the correction for the cell's size, mostly for the ions' polarisation beyond it. The motion and its forces are only those within the cell. By the forces that set off that motion, the phonons' mean energy is 85 meV, and so the Huang–Rhys factor is 7.2. That makes the band 0.54 eV wide at half its height in the cold, and 0.56 eV at 300 K. The two states' parabolas cross 5.3 eV up, which is the classical barrier to capture without light. Any error in HSE06's gap passes into these energies. Stiff modes rule the phonons' mean energy, so the Huang–Rhys factor is a lower bound. The hole is taken from its band's edge, though by this method it first traps itself in this crystal, by 0.51 eV, which would lower the zero-phonon line by as much. In our tests in GaN, this method's emission peaks were 0.15 to 0.9 eV too low.", "The levels on the other sites are only for information, and are from r²SCAN's energies in the first supercell, counted from HSE06's valence-band top. On O3 it costs 0.26 eV more in mid-gap, and has (+1/0) shallow, about 0.03 eV from the conduction-band bottom by a hydrogen-like model. On O1 it costs 0.30 eV more in mid-gap, and has (+1/0) at 4.35 eV.", "F₂ and O₂ are taken as no richer than at 1000 K and 1 bar, and all else is at 0 K. With the Fermi level less than 3.67 eV above the valence-band top its energy is below zero, so it would form until it had pushed the Fermi level back."]}, "run_times": {"this_property": ["Our DFT code, r²SCAN single point (14 atoms, 60 k-points): 4 s on 4 vCPUs (AMD EPYC).", "Our DFT code, HSE06 single point with band energies (14 atoms, 36 k-points, bands at 7 k-points): 61 s on 16 vCPUs (AMD EPYC).", "Our DFT code, r²SCAN single point with band energies (14 atoms, 120 k-points, bands at 4 k-points): 8 s on 4 vCPUs (AMD EPYC).", "Our DFT code, r²SCAN DFPT Γ-point phonons, permittivity and Born charges with their ground state (14 atoms, 60 k-points, 60-point k-mesh for the density and further k-points of its own for the field's response): 23 s on 16 vCPUs (AMD EPYC).", "pydefect, finite-size charge corrections, 32 runs: 1 to 4 s each on 4 vCPUs (AMD EPYC), summing to 68 s.", "Its runs, timed or not, include those on the perfect crystal, and any on an element, but not those behind its hull of competing phases."]}}